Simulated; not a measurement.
{"series": "Responses to fields and strains: HfO2 with 2 X on cation sites, 2 Gd on cation sites and 2 anion vacancies, in a cell of 32 formula units, stress-free", "what_changes": "the element X", "about": "These values are gathered from the members' own records, and the series may have further members that aren't given here. A pair of members is compared in the methods that have both. The methods disagree on it if two put it in opposite orders, each by more than any stated margin, and it's otherwise too close to tell if one is within that margin. Signs are counted likewise. A percentage is null where the mean size is within the margin. Agreement between methods doesn't show that they're right.", "quantities": [{"quantity": "the polar phase's mean static permittivity", "methods_and_checks": ["DFT, for one domain at 0 K, from structures that the learned potential PET-MAD proposed. Each functional has its own relaxations. Against measurements, the static permittivity of stress-free cells in r²SCAN+rVV10 had errors of −31 to +145% (8 values) in HfO2 and its alloys and −11 to +27% (6 values) in ZrO2 and its alloys."], "members": [{"member": "La", "note": "In HSE06 the polar cell lies 25% of the way from the pure phase to the tetragonal phase, so its piezoelectric constants can be far from an undistorted one's.", "r²SCAN+rVV10": 23.3, "r²SCAN": 23.6, "PBEsol": 24.8, "LDA": 24.4, "HSE06": 23.1}, {"member": "Al", "note": "In every method the polar cell lies 41 to 43% of the way from the pure phase to the tetragonal phase, so its piezoelectric constants can be far from an undistorted one's. In r²SCAN and HSE06 the polar cell would deform if it were wholly free, so its permittivity is only that of a held cell.", "r²SCAN+rVV10": 28.2, "PBEsol": 29.4, "HSE06": 26.3}, {"member": "Y", "r²SCAN+rVV10": 21.7, "r²SCAN": 22.1, "PBEsol": 23.2, "LDA": 22.8, "HSE06": 21.5}]}, {"quantity": "the polar phase's e33, in C/m²", "methods_and_checks": ["DFT, for one domain at 0 K, from structures that the learned potential PET-MAD proposed. Each functional has its own relaxations. Signs are for an axis along the polarisation, as counted from the fluorite structure. This quantity wasn't checked against measurements in HfO2 or ZrO2."], "members": [{"member": "La", "note": "In HSE06 the polar cell lies 25% of the way from the pure phase to the tetragonal phase, so its piezoelectric constants can be far from an undistorted one's.", "r²SCAN": -0.76, "PBEsol": -0.74, "LDA": -0.71, "HSE06": -0.66}, {"member": "Al", "note": "In every method the polar cell lies 41 to 43% of the way from the pure phase to the tetragonal phase, so its piezoelectric constants can be far from an undistorted one's. In r²SCAN and HSE06 the polar cell would deform if it were wholly free.", "PBEsol": -0.71}, {"member": "Y", "r²SCAN": -0.79, "PBEsol": -0.76, "LDA": -0.77, "HSE06": -0.75}]}, {"quantity": "the polar phase's d33 with its plane clamped, in pm/V", "methods_and_checks": ["DFT, for one domain at 0 K, from structures that the learned potential PET-MAD proposed. Each functional has its own relaxations. Signs are for an axis along the polarisation, as counted from the fluorite structure. This quantity wasn't checked against measurements in HfO2 or ZrO2."], "members": [{"member": "La", "note": "In HSE06 the polar cell lies 25% of the way from the pure phase to the tetragonal phase, so its piezoelectric constants can be far from an undistorted one's.", "r²SCAN": -1.82, "PBEsol": -1.75, "LDA": -1.38, "HSE06": -1.48}, {"member": "Al", "note": "In every method the polar cell lies 41 to 43% of the way from the pure phase to the tetragonal phase, so its piezoelectric constants can be far from an undistorted one's. In r²SCAN and HSE06 the polar cell would deform if it were wholly free. The polar phase's softest strain has a modulus of 14 GPa in r²SCAN+rVV10 and 2 GPa in PBEsol, so the constants d that involve it are uncertain.", "PBEsol": -9.37}, {"member": "Y", "r²SCAN": -1.99, "PBEsol": -1.9, "LDA": -1.71, "HSE06": -1.83}]}, {"quantity": "the tetragonal phase's mean static permittivity", "methods_and_checks": ["DFT, for one domain at 0 K, from structures that the learned potential PET-MAD proposed. Each functional has its own relaxations. Against measurements, the static permittivity of stress-free cells in r²SCAN+rVV10 had errors of −31 to +145% (8 values) in HfO2 and its alloys and −11 to +27% (6 values) in ZrO2 and its alloys."], "members": [{"member": "La", "note": "In every method the tetragonal cell has distorted with the cell's own period, and only 43% of the Hf and Zr that could have eight bonds keep them. That can halve its permittivity.", "r²SCAN+rVV10": 33.5, "PBEsol": 35.3, "LDA": 31.3, "HSE06": 39.8}, {"member": "Al", "note": "In every method the tetragonal cell has distorted with the cell's own period, and only 33 to 38% of the Hf and Zr that could have eight bonds keep them. That can halve its permittivity.", "r²SCAN+rVV10": 25.8, "LDA": 27.2, "HSE06": 25.4}, {"member": "Y", "note": "In every method the tetragonal cell has distorted with the cell's own period, and only 52 to 57% of the Hf and Zr that could have eight bonds keep them. That can halve its permittivity.", "r²SCAN+rVV10": 29.3, "r²SCAN": 34.4, "PBEsol": 30.0, "LDA": 29.2, "HSE06": 33.3}]}, {"quantity": "the monoclinic phase's mean static permittivity", "methods_and_checks": ["DFT, for one domain at 0 K, from structures that the learned potential PET-MAD proposed. Each functional has its own relaxations. Against measurements, the static permittivity of stress-free cells in r²SCAN+rVV10 had errors of −31 to +145% (8 values) in HfO2 and its alloys and −11 to +27% (6 values) in ZrO2 and its alloys."], "members": [{"member": "La", "r²SCAN+rVV10": 18.5, "r²SCAN": 19.1, "PBEsol": 19.6, "LDA": 18.5, "HSE06": 18.4}, {"member": "Al", "r²SCAN+rVV10": 18.0, "r²SCAN": 18.4, "PBEsol": 18.4, "LDA": 17.5, "HSE06": 17.2}, {"member": "Y", "r²SCAN+rVV10": 17.2, "r²SCAN": 17.6, "PBEsol": 18.1, "LDA": 17.3, "HSE06": 17.0}], "agreement": {"margin": 0.2, "all methods": {"on_each_member's_sign": {"agree": 3, "disagree": 0}, "on_each_pair's_order": {"agree": 2, "disagree": 0, "too_close_to_tell": 1}}, "r²SCAN against r²SCAN+rVV10": {"on_each_member's_sign": {"agree": 3, "disagree": 0}, "on_each_pair's_order": {"agree": 3, "disagree": 0}, "mean_difference": 0.467, "mean_absolute_difference_as_percent_of_the_mean_size": 2.6, "mean_absolute_difference_in_changes_between_members_as_percent_of_their_mean_size": 15.4}, "PBEsol against r²SCAN+rVV10": {"on_each_member's_sign": {"agree": 3, "disagree": 0}, "on_each_pair's_order": {"agree": 3, "disagree": 0}, "mean_difference": 0.8, "mean_absolute_difference_as_percent_of_the_mean_size": 4.5, "mean_absolute_difference_in_changes_between_members_as_percent_of_their_mean_size": 53.8}, "LDA against r²SCAN+rVV10": {"on_each_member's_sign": {"agree": 3, "disagree": 0}, "on_each_pair's_order": {"agree": 2, "disagree": 0, "too_close_to_tell": 1}, "mean_difference": -0.133, "mean_absolute_difference_as_percent_of_the_mean_size": 1.1, "mean_absolute_difference_in_changes_between_members_as_percent_of_their_mean_size": 46.2}, "HSE06 against r²SCAN+rVV10": {"on_each_member's_sign": {"agree": 3, "disagree": 0}, "on_each_pair's_order": {"agree": 2, "disagree": 0, "too_close_to_tell": 1}, "mean_difference": -0.367, "mean_absolute_difference_as_percent_of_the_mean_size": 2.0, "mean_absolute_difference_in_changes_between_members_as_percent_of_their_mean_size": 53.8}}}]}